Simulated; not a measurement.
{"formula": "Ca2PtAu3Ge4", "space_group": "P-4m2", "property": "Mössbauer parameters", "of": {"nucleus": "197Au"}, "method": {"name": "r²SCAN", "program": "dft", "known_error": "Those of linear gold(I) were 11 to 38% too small, and those of square-planar gold(III) up to 1.9 mm/s off, most of all where the measured one is near zero."}, "notes": ["Spin–orbit coupling is left out, which can move the gradients at and beside Pt and Au. In our tests it moved some heavy elements' by next to nothing, and Bi's in Bi₂Se₃ by over half.", "The line was fitted to shifts from −1.47 to +2.45 mm/s, so one outside that range may be further off."], "caution": "Some of these results are doubtful; see the notes after them.", "structure": {"cell": {"a": 4.376, "c": 10.544}, "sites": [["Ca", "2g", 0, 0.5, 0.2408], ["Pt", "1a", 0, 0, 0], ["Au", "1b", 0.5, 0.5, 0], ["Au", "2g", 0, 0.5, 0.6388], ["Ge", "1c", 0.5, 0.5, 0.5], ["Ge", "1d", 0, 0, 0.5], ["Ge", "2g", 0, 0.5, 0.8746]], "relaxed_in": "r²SCAN", "starting_structure": "a calculated one from the Alexandria database"}, "values": {"sites": {"Au1": {"isomer_shift_mm_per_s": null, "quadrupole_splitting_mm_per_s": 0.21, "Vzz_1e21_V_per_m2": 1.96, "asymmetry": 0, "Vzz_axis": "along c"}, "Au2": {"isomer_shift_mm_per_s": null, "quadrupole_splitting_mm_per_s": -0.6, "Vzz_1e21_V_per_m2": -5.59, "asymmetry": 0.15, "Vzz_axis": "along c (towards a neighbouring Ge)"}}}, "ground_state": {"method": "r²SCAN", "program": "dft", "energy_above_hull_meV_per_atom": 69, "magnetic_order": "none"}, "notes_on_the_results": {"notes": ["The parameters are for atoms at rest. Velocities are for the γ ray of 77.3 keV. The splitting has the sign of eQVzz, for the ground level's tabulated quadrupole moment Q of +547 mb (Stone, IAEA, INDC(NDS)-0833, 2021). A site's number counts its element's sites in the structure's order.", "At Au1 the isomer shift comes out as +2.47 mm/s.", "At Au1, a coarser mesh of k-points changes the quadrupole splitting by 0.03 mm/s.", "At Au2 the isomer shift comes out as +3.73 mm/s.", "By Löwdin's projections in the DFT code, Au1's d orbitals hold 9.58 electrons, and dxy + dx²−y² − (dxz + dyz)/2 − dz² is 0.00, with z along the axis of Vzz; Au2's d orbitals hold 9.55 electrons, and dxy + dx²−y² − (dxz + dyz)/2 − dz² is +0.01, with z along the axis of Vzz. These counts move charge from anions to cations, so they compare only between sites with like neighbours, and to about 0.03 electron. A positive imbalance makes Vzz more positive, but uneven p orbitals, which aren't counted, often outweigh it.", "The isomer shift is against a source in Pt, from the density at the nucleus by a straight line that is fitted to the measured shifts of 12 sites. It misses those by nearly a fifth of their range, so the shift isn't given as a value."]}, "run_times": {"this_property": ["r²SCAN single point with electric field gradients (10 atoms, 1,960 k-points): 2.1 min on 4 vCPUs (Intel Xeon).", "r²SCAN single point with electric field gradients on a coarser k-mesh as a check (10 atoms, 968 k-points): 37 s on 4 vCPUs (Intel Xeon).", "r²SCAN single point (10 atoms, 432 k-points): 37 s on 4 vCPUs (AMD EPYC).", "Together these used 13 vCPU-minutes."]}}